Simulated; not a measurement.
{"formula": "MnV4Se8", "space_group": "F-43m", "property": "magnetic ground state among collinear orders", "method": {"name": "r²SCAN", "program": "dft", "known_error": "On insulators without a U in our tests, it told rightly whether a magnet has a net moment or is an antiferromagnet in 124 of 135, missed measured ordered moments by 0.4 μB on average, and gave an order to 9 of 22 that really have none. Its competing phases and elements may have used one too. Put on one zero, their energies agreed within 0.13 meV per atom in nine of ten, but about one magnetic run in fifty ended in another state."}, "notes": ["The moments are spins alone, and a site's is that within a sphere whose radius is about 0.4 of its atom's shortest bond.", "A label such as Se1 counts that element's sites, in the structure's order."], "caution": "Some of these results are doubtful; see the notes after them.", "structure": {"cell": {"a": 10.332}, "sites": [["Mn", "4a", 0, 0, 0], ["V", "16e", 0.3902, 0.3902, 0.3902], ["Se", "16e", 0.137, 0.137, 0.137], ["Se", "16e", 0.6271, 0.6271, 0.6271]], "relaxed_in": "r²SCAN", "starting_structure": "a calculated one from the Alexandria database"}, "values": {"magnetic_order": "ferromagnetic", "kind_of_order_is_decided_in_this_method": true, "net_moment_μB_per_formula_unit": 11.0, "magnetisation_T": 0.46, "site_moments_μB": {"Mn": 4.08, "V": 1.64, "Se1": -0.11, "Se2": -0.15}, "list_of_orders": [{"order": "parallel spins", "energy_meV_per_magnetic_atom": 0}, {"order": "spins opposed in none of the V–V pairs at 3.21 Å, 2/3 at 4.10 Å and 1/3 of the Mn–V pairs at 4.34 Å", "energy_meV_per_magnetic_atom": 38}, {"order": "spins opposed in none of the V–V pairs at 3.21 Å, 2/3 at 4.10 Å and 2/3 of the Mn–V pairs at 4.34 Å", "energy_meV_per_magnetic_atom": 52}, {"order": "Mn opposed to V (spins opposed in none of the V–V pairs at 3.21 Å, none at 4.10 Å and all of the Mn–V pairs at 4.34 Å)", "energy_meV_per_magnetic_atom": 56}]}, "ground_state": {"method": "r²SCAN", "program": "dft", "energy_above_hull_meV_per_atom": 0}, "notes_on_the_results": {"notes": ["By their coarse meshes of k-points, the list's energies can be several meV off.", "This is the lowest state found from ten collinear starts. The list's distances and energies, per Mn or V atom, are from rougher runs with fewer k-points, on the structure relaxed from parallel spins. With the full k-points, and relaxed only where that promised a gain, the best other state lies 38 meV per Mn or V atom higher. The list leaves out further states, from +141 up. In the list, the state at +56 is a metal.", "Without a U, the gap in r²SCAN of a compound with moments on an open d shell can be several times too narrow."]}}